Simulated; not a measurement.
{"formula": "BaO2", "space_group": "I4/mmm", "property": "relaxed structure and ground state", "method": {"name": "r²SCANh", "program": "dft", "in_general": "The crystal is relaxed with density functional theory in a plane-wave PAW code, using r²SCANh, a hybrid of r²SCAN with a tenth of exact exchange, with spin. DFT starts from a learned potential's guess (PET-MAD or PET-OMat) where that lies near the starting structure, and from the starting structure too where the guess goes far. A few collinear magnetic orders are tried wherever a moment survives, and the relaxation keeps the starting symmetry unless such an order lowers it. All this is at 0 K, for perfectly ordered crystals, without zero-point energy, spin–orbit coupling, a Hubbard U or long-range dispersion forces. Here r²SCAN relaxes each crystal first and searches its magnetic orders. r²SCANh then relaxes it again on a coarser k-mesh, and its energy is corrected to the usual mesh by the change that r²SCAN shows between the two. That leaves an error of about 2 meV per atom in an insulator, and up to 20 in a metal. Where both functionals give a crystal no moments and a gap of over 0.15 eV, and r²SCAN shows that the coarser mesh displaces its structure, that is corrected in the same way."}, "values": {"volume_Å3_per_atom": 16.5, "density_g_per_cm3": 5.68, "formation_energy_eV_per_atom": -2.082, "band_gap_eV": 3.5, "least_direct_gap_eV": 3.5, "magnetic_order": "none"}, "structure": {"cell": {"a": 3.803, "c": 6.842}, "sites": [["Ba", "2a", 0, 0, 0], ["O", "4e", 0, 0, 0.3926]], "relaxed_in": "r²SCANh", "starting_structure": "a measured one from the Crystallography Open Database", "before_relaxation": {"space_group": "I4/mmm", "cell": {"a": 3.811, "c": 6.822}, "sites": [["Ba", "2a", 0, 0, 0], ["O", "4e", 0, 0, 0.391]]}}, "measured": ["Measured at an unlisted temperature: a = 3.811 Å and c = 6.822 Å (Wong-Ng and Roth, Physica C Superconductivity, 1994; COD 9013413). The relaxed volume is 0.1% smaller. In the measured cell, the relaxed fractional coordinates put every atom within 0.02 Å of its measured place."], "notes_on_the_results": {"notes": ["Relaxed BaO₂: space group I4/mmm, 3 atoms in the primitive cell, 16.50 Å³ per atom, 5.68 g/cm³", "Neighbours: Ba has 10 O (2 at 2.69 and 8 at 2.79 Å). O has 1 O at 1.47 Å and 5 Ba (1 at 2.69 and 4 at 2.79 Å). The shortest Ba–Ba distance is 3.80 Å.", "Formation energy: −2.082 eV per atom, from bcc Ba (space group Im-3m) and O₂ molecules.", "Magnetism: no moments.", "r²SCAN had relaxed the crystal to 16.59 Å³ per atom.", "Band gap (r²SCANh): 3.50 eV, direct, at the zone-boundary point k = (0, 0, 1). On this structure r²SCAN's gap is 2.65 eV, and direct. Here k is in the reciprocal axes of the conventional cell."]}, "run_times": {"this_calculation": ["The learned potential PET-MAD, first guess at the structure, which DFT may not use (3 atoms): 10 s on 4 vCPUs (AMD EPYC).", "r²SCAN single point, 4 runs (3 atoms): from 1 s (5×5×5 k-mesh) to 6 s (200 k-points, spin-polarised) on 4 vCPUs (Intel Xeon), summing to 15 s.", "r²SCAN relaxation (3 atoms, 200 k-points, 7 steps): 12 s on 4 vCPUs (Intel Xeon).", "r²SCANh relaxation (3 atoms, 5×5×5 k-mesh, 4 steps): 15 s on 16 vCPUs (AMD EPYC).", "r²SCAN single point with band energies, 2 runs (3 atoms, 200 k-points): 2 s (bands at 105 k-points) and 2 s (bands at 3 k-points) on 4 vCPUs (Intel Xeon).", "r²SCANh single point with band energies (3 atoms, 6×6×6 k-mesh, bands at 1 k-point): 8 s on 16 vCPUs (AMD EPYC).", "Together these used 8.9 vCPU-minutes."]}}